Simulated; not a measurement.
{"formula": "Sc4PtCu2Al", "space_group": "R-3m", "property": "optical response and colour of a metal", "method": {"name": "r²SCAN", "program": "dft", "known_error": "In our tests on 21 metals, its reflectance near 633 nm missed the measured one by 4 percentage points in the median, but by 19 to 28 in copper, TiN and AuAl₂, and in an earlier test by 38 in VN."}, "notes": ["The spectrum is that of independent particles, without local fields or spin–orbit coupling. The free electrons' damping isn't calculated, but taken as 0.1 eV. The transitions between bands are smeared by 0.1 eV, and their lifetimes, which would smooth peaks and dips, are left out.", "A reflectance is a flat surface's at normal incidence, and the colour is that of its mirror reflection in daylight. They and ε are means over polarisations. The film is free-standing and has that mean ε, and the sunlight is AM1.5G. The sphere is far smaller than the wavelength, and a value for a range is a mean over photon energy.", "r²SCAN puts the filled d bands of Cu too high, so any transitions from them begin too low, in a true metal by some tenths of an eV.", "The lowest plasmon is taken as the first energy at which ε₁ rises through zero with an ε₂ under 2, or under 5 if that zero is sharp. The strongest peak of energy loss can lie far higher. Over 8 eV ε₁ often grazes zero, so the plasmon can be many eV wide, and another zero could have counted. Its energy hasn't been tested against measurement."], "values": {"unscreened_plasma_energy_of_free_electrons_eV": 3.87, "least_unscreened_plasma_energy_over_polarisations_eV": 3.22, "polarisation_of_plasmon_and_onset": "across c", "lowest_plasmon_eV": 13.33, "interband_onset_eV": null, "reflectance_percent": {"450 nm": 42, "550 nm": 46, "633 nm": 50, "650 nm": 51}, "permittivity_at_633_nm": {"ε1": -2.1, "ε2": 13}, "interband_ε2": {"0.5 eV": 49, "0.75 eV": 43, "1 eV": 28, "1.25 eV": 19, "1.5 eV": 17, "2 eV": 13, "3 eV": 9.2, "5 eV": 10}, "plasmonic_quality_−ε1/ε2_at_633_nm": 0.16, "colour_CIELAB": {"L*": 74, "a*": 1, "b*": 5, "C*": 5}, "sunlight_absorbed_by_an_opaque_piece_percent": 44, "daylight_through_a_10_nm_film_percent": 35, "width_of_hyperbolic_range_eV": 0.0, "absorption_of_a_small_sphere_in_water_um2_per_um3": {"400 to 700 nm": 21, "700 to 1350 nm": 7.4}, "mean_interband_ε2_from_800_to_2500_nm": 30}, "structure": {"cell": {"a": 4.64, "c": 22.923}, "sites": [["Sc", "6c", 0, 0, 0.1201], ["Sc", "6c", 0, 0, 0.3719], ["Pt", "3a", 0, 0, 0], ["Cu", "6c", 0, 0, 0.2391], ["Al", "3b", 0, 0, 0.5]], "relaxed_in": "r²SCAN", "starting_structure": "a calculated one from the Alexandria database"}, "ground_state": {"method": "r²SCAN", "program": "dft", "energy_above_hull_meV_per_atom": 25, "magnetic_order": "none"}, "notes_on_the_results": {"notes": ["The free electrons' plasma energy is 3.87 eV (4.2 across c and 3.2 along c). The plasmon is given for light polarised across c, where the crystal conducts best. That polarisation's ε₁ first rises through zero at 2.39 eV, but with an ε₂ of 11 that is too damped to count as a plasmon. The lowest zero that is sharp, or has little loss, is the plasmon at 13.33 eV.", "Up to 8 eV, the mean ε₂ of the transitions between bands has a local peak of 11 at 4.8 eV. For light polarised across c, the ε₂ of the transitions between bands is already over 1 at 0.3 eV, the lowest energy that is looked at, so no onset is given. A clear window, in which it stays under 1 just above the plasmon, is looked for only where the plasmon lies under 5 eV.", "At 633 nm, depending on the polarisation, it reflects 48% across c and 54% along c, a contrast of 5 points by the unrounded values.", "The absorption of a small sphere of it in water has no strong, clear peak between 0.5 and 5 eV, but rises to 46 μm² per μm³ by 5 eV. The sphere's plasmon needs ε₁ near −3.5 and a small ε₂.", "From 0.60 eV to 1.05 eV, ε₁ is negative for one polarisation and positive for another, and that is the widest of several such stretches. But to count as hyperbolic it has to be larger in size than ε₂ in both, and no such range is 0.05 eV wide. Within that stretch it comes nearest at 0.68 eV, where ε is −40 + 56i across c and 5.0 + 42i along c."]}, "run_times": {"this_property": ["r²SCAN single point with independent-particle optics (8 atoms, 500 k-points, 121 bands, k·p interpolation between the k-points): 76 s on 4 vCPUs (AMD EPYC)."]}}